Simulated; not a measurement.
{"formula": "Y7CoI12", "space_group": "R-3", "property": "refractive index and optical absorption", "method": {"name": "r²SCAN+rVV10 by independent particles, moved to HSE06's gap, without excitons, local fields, phonons or spin–orbit coupling", "program": "dft", "known_error": "In our tests on 54 crystals with direct gaps over 1.2 eV, it missed the refractive index measured below the gap by 3% on average, while Abbe numbers were about a quarter too high, and absorption near the edge was often only half the measured."}, "notes": ["If p, d or f levels of I form a band edge, spin–orbit coupling mixes them, which can brighten a weak or forbidden transition, though not one that parity forbids.", "The onsets share the error of HSE06's gap. In our tests on eight compounds of Cr, Fe, Co or Ni without moments, HSE06's gap was always wider than the measured one, by 0.5 to 2.3 eV, about as much as it lay above plain r²SCAN's.", "Coordinates of k are in the reciprocal axes of the conventional cell."], "caution": "Some of these results are doubtful; see the notes after them.", "structure": {"cell": {"a": 15.338, "c": 10.704}, "sites": [["Y", "3a", 0, 0, 0], ["Y", "18f", 0.043, 0.1562, 0.3629], ["Co", "3b", 0, 0, 0.5], ["I", "18f", 0.0159, 0.5872, 0.1594], ["I", "18f", 0.0509, 0.1818, 0.8392]], "relaxed_in": "r²SCAN+rVV10", "starting_structure": "a calculated one from the Materials Cloud three-dimensional crystals database, as copied in the data set Massive Atomic Diversity"}, "values": {"refractive_index_at_long_wavelengths": 2.69, "electronic_permittivity": 7.21, "refractive_index_at_589_nm": 2.16, "refractive_index_at_589_nm_by_polarisation": {"across c": 2.0, "along c": 2.45}, "birefringence_at_long_wavelengths": 0.224, "birefringence_at_589_nm": 0.445, "abbe_number": null, "onset_of_direct_absorption_at_1_per_μm_eV": 0.74, "onset_above_band_gap_eV": 0.08, "onset_of_direct_absorption_at_10_per_μm_eV": 1.14, "direct_absorption_at_589_nm_per_μm": 7.2, "efficiency_of_an_ideal_solar_cell_0.5_μm_thick_by_direct_absorption_percent": 19.3}, "ground_state": {"method": "r²SCAN+rVV10", "program": "dft", "energy_above_hull_meV_per_atom": 0, "magnetic_order": "none"}, "notes_on_the_results": {"notes": ["Every transition is moved up by 0.33 eV, which makes the least direct gap 0.69 eV, as in HSE06. The band gap in HSE06 is 0.66 eV, and without phonons nothing is absorbed between the two.", "The transition across r²SCAN+rVV10's least direct gap, at the zone-boundary point k = (0.5, 0, 0.5), is forbidden or nearly so: its Kane energy 2|p|²/m is under 0.01 eV. No transition at that point up to 3.0 eV higher has a mean Kane energy of 1 eV.", "The polarisations' onsets lie close together: their spread, from where one reaches 1 per μm to where all do, is 0.03 eV.", "Up to 8 eV, the mean ε₂, smoothed by 0.1 eV, has peaks of 3.7 at 1.2 eV, 3.5 at 1.9 eV, 2.5 at 2.9 eV and 6.7 at 4.1 eV.", "Light of 589 nm lies above the direct gap, so the index there is the real part of a complex one, which we haven't tested and which can change fast with the wavelength. The mean index doesn't rise from 656 nm to 486, where it is 2.64 and 2.60, so it has no Abbe number.", "Sunlight (AM1.5G) offers 61.1 mA/cm² above the band gap of 0.66 eV, of which a film 500 nm thick on a mirror, with no reflection at its front, absorbs 54.8. With only the radiative loss of a perfect absorber with that gap, a film's efficiency would be 19.3%.", "Where absorption is strong near so narrow a direct gap, a small error in that gap changes the index greatly, even at long wavelengths. So the index, the permittivity and any birefringence may be far off.", "If this gap lies between the filled and the empty d levels of Co, HSE06 may overstate it, since in pyrite it sets such levels over 1 eV farther apart than GW does (Zhang and Jiang, 2021, Front. Chem. 9, 747972). The onsets would then be too high, and the index too low.", "The remaining notes are on the crystal's structure and ground state.", "The ground state's band edges weren't searched for again with spin–orbit coupling, so its gap with that may be too wide.", "In r²SCAN+rVV10, a gap as narrow as this crystal's is often half the real one, or less."]}, "run_times": {"this_property": ["HSE06 single point with band energies (20 atoms, 3×3×3 k-mesh, bands at 5 k-points): 56 s on 32 vCPUs (Intel Xeon).", "HSE06 single point (20 atoms, 3×3×3 k-mesh): 24 s on 32 vCPUs (AMD EPYC).", "r²SCAN+rVV10 single point with independent-particle optics (20 atoms, 54 k-points, 312 bands, k·p interpolation between the k-points): 53 s on 16 vCPUs (AMD EPYC).", "r²SCAN+rVV10 single point with independent-particle optics (20 atoms, 54 k-points, 1 k-point for the optics, 68 empty bands): 33 s on 16 vCPUs (AMD EPYC).", "Together these used 66 vCPU-minutes."]}}